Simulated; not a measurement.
{"formula": "Au4In3Sn", "space_group": "Pmm2", "property": "Bader charges", "method": {"name": "r²SCAN, with Bader's analysis of the density", "program": "our DFT code", "known_error": "In our tests on over 100 crystals, our DFT code's and VASP's mean charges of an element differed by 0.01 e in the median, and by about 0.3 e at most, in perchlorates, where our DFT code's match a calculation with all the electrons."}, "notes": ["A Bader charge is not an oxidation state: in a salt it's usually smaller, and in an alloy it also counts how the atoms share the space.", "Our own script averages the atoms' charges, and gives any maximum of the density on a bond between two like atoms of a non-metal or metalloid to those atoms.", "Electrons between the atoms, as in an electride, count as an atom's unless the density has a maximum there.", "The values leave out spin–orbit coupling."], "values": {"mean_charges_e": {"Au": -0.76, "In": 0.76, "Sn": 0.73}, "mean_basin_volumes_Å3": {"Au": 23.4, "In": 18.7, "Sn": 20.2}}, "structure": {"cell": {"a": 3.735, "b": 4.277, "c": 10.633}, "sites": [["Au", "1a", 0, 0, 0], ["Au", "1b", 0, 0.5, 0.1875], ["Au", "1c", 0.5, 0, 0.5039], ["Au", "1d", 0.5, 0.5, 0.6859], ["In", "1a", 0, 0, 0.7353], ["In", "1b", 0, 0.5, 0.4497], ["In", "1c", 0.5, 0, 0.2409], ["Sn", "1d", 0.5, 0.5, 0.949]], "relaxed_in": "r²SCAN", "starting_structure": "a calculated one from the Materials Project"}, "ground_state": {"method": "r²SCAN", "program": "our DFT code", "energy_above_hull_meV_per_atom": 20, "magnetic_order": "none"}, "run_times": {"this_property": ["Our DFT code, r²SCAN single point with Bader charges (8 atoms, 528 k-points): 42 s on 4 vCPUs (AMD EPYC)."]}}